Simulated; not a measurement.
{"formula": "La2AlN3", "space_group": "C2/c", "property": "refractive index and optical absorption", "method": {"name": "r²SCAN by independent particles, moved to HSE06's gap, without excitons, local fields, phonons or spin–orbit coupling", "program": "dft", "known_error": "In our tests on 54 crystals with direct gaps over 1.2 eV, it missed the refractive index measured below the gap by 3% on average, while Abbe numbers were about a quarter too high, and absorption near the edge was often only half the measured."}, "notes": ["r²SCAN misplaces the f levels of La, so the transitions from or to them are unreliable.", "The onsets share the error of HSE06's gap. In our tests on 150 semiconductors to which it gave 1 to 4 eV, HSE06 missed the measured gap by 0.3 eV on average, and was up to about 1 eV too narrow in ionic ones.", "Coordinates of k are in the reciprocal axes of the conventional cell.", "The remaining notes are on the crystal's structure and ground state.", "The gap in r²SCAN is typically 20 to 30% too narrow, by our tests."], "values": {"refractive_index_at_long_wavelengths": 2.6, "electronic_permittivity": 6.77, "refractive_index_at_589_nm": 2.78, "refractive_index_at_589_nm_by_polarisation": {"at 3° from a": 2.7, "nearly perpendicular to the ab plane": 2.8, "along b": 2.84}, "birefringence_at_long_wavelengths": 0.098, "birefringence_at_589_nm": 0.139, "abbe_number": null, "onset_of_direct_absorption_at_1_per_μm_eV": 2.8, "onset_above_band_gap_eV": 0.23, "onset_of_direct_absorption_at_10_per_μm_eV": 3.23, "direct_absorption_at_589_nm_per_μm": 0, "efficiency_of_an_ideal_solar_cell_0.5_μm_thick_by_direct_absorption_percent": 6.6}, "structure": {"cell": {"a": 5.668, "b": 10.857, "c": 11.972, "beta": 92.86}, "sites": [["La", "8f", 0.2434, 0.1053, 0.425], ["La", "8f", 0.2438, 0.206, 0.8502], ["Al", "8f", 0.2363, 0.4994, 0.3347], ["N", "4e", 0, 0.5855, 0.25], ["N", "4e", 0, 0.9995, 0.25], ["N", "8f", 0.178, 0.3285, 0.369], ["N", "8f", 0.2213, 0.0984, 0.0341]], "relaxed_in": "r²SCAN", "starting_structure": "a calculated one from the Alexandria database"}, "ground_state": {"method": "r²SCAN", "program": "dft", "energy_above_hull_meV_per_atom": 0, "magnetic_order": "none"}, "notes_on_the_results": {"notes": ["Every transition is moved up by 0.54 eV, which makes the least direct gap 2.62 eV, as in HSE06. The band gap in HSE06 is 2.57 eV, and without phonons nothing is absorbed between the two.", "The transition across r²SCAN's least direct gap, at a point near k = (0.02, 1, 0.12), is forbidden or nearly so: its Kane energy 2|p|²/m is under 0.01 eV. The first transition at that point whose mean Kane energy is 1 eV or more lies 0.82 eV higher.", "Some polarisation reaches 1 per μm at 2.78 eV, and at 2.93 eV all of them do, a spread of 0.15 eV. The first polarisation lies along b and the last at 39° from a, 90° apart.", "Up to 10 eV, the mean ε₂, smoothed, has peaks of 8.8 at 5.2 eV and 7.5 at 8.3 eV.", "The mean index rises by 0.1780 from 656 to 486 nm, for an Abbe number of 10.0, which doesn't count, since the crystal absorbs at or near those wavelengths.", "Sunlight (AM1.5G) offers 5.4 mA/cm² above the band gap of 2.57 eV, of which a film 500 nm thick on a mirror, with no reflection at its front, absorbs 3.2 by direct transitions. With only the radiative loss of a perfect absorber with that gap, a film's efficiency would be 6.6%."]}, "run_times": {"this_property": ["HSE06 single point with band energies (24 atoms, 30 k-points, bands at 7 k-points): 39 s on 16 vCPUs (AMD EPYC).", "r²SCAN single point with independent-particle optics, 2 runs (24 atoms, 48 k-points): 40 s (1 k-point for the optics, 132 empty bands) and 17 min (173 empty bands) on 4 vCPUs (AMD EPYC).", "Together these used 79 vCPU-minutes."]}}